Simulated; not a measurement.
{"formula": "AuSnSe4", "space_group": "C2/m", "property": "electric field gradients and quadrupole couplings", "method": {"name": "r²SCAN+rVV10", "program": "dft", "known_error": "These runs use's own PAW data, which differ from the ground state's."}, "notes": ["The gradients are for atoms at rest. Vzz is the tensor's principal value of largest size. A coupling is the size of eQVzz/h, for the isotope's tabulated quadrupole moment Q (Stone, IAEA, INDC(NDS)-0833, 2021). A site's number counts its element's sites in the structure's order.", "Spin–orbit coupling is left out, which can move the gradients at and beside Au and Sn. In our tests it moved some heavy elements' by next to nothing, and Bi's in Bi₂Se₃ by over half."], "caution": "Some of these results are doubtful; see the notes after them.", "values": {"sites": {"Au": {"Vzz_1e21_V_per_m2": -11.2, "asymmetry": 0.12, "Vzz_axis": "towards a neighbouring Se", "isotope": "197Au", "quadrupole_coupling_size_MHz": 148, "highest_NQR_line_MHz": 74.3}, "Sn": {"Vzz_1e21_V_per_m2": 4.44, "asymmetry": 0.04}, "Se1": {"Vzz_1e21_V_per_m2": -12.3, "asymmetry": 0.75}, "Se2": {"Vzz_1e21_V_per_m2": -14.1, "asymmetry": 0.62}}}, "structure": {"cell": {"a": 12.374, "b": 3.889, "c": 6.67, "beta": 121.13}, "sites": [["Au", "2a", 0, 0, 0], ["Sn", "2d", 0, 0.5, 0.5], ["Se", "4i", 0.1313, 0, 0.4369], ["Se", "4i", 0.3469, 0, 0.0217]], "relaxed_in": "r²SCAN+rVV10", "starting_structure": "a calculated one from the Alexandria database"}, "ground_state": {"method": "r²SCAN+rVV10", "program": "dft", "energy_above_hull_meV_per_atom": 69, "magnetic_order": "none"}, "notes_on_the_results": {"notes": ["By Löwdin's projections in the DFT code, Au's d orbitals hold 9.47 electrons, and dxy + dx²−y² − (dxz + dyz)/2 − dz² is +0.15, with z along the axis of Vzz. These counts move charge from anions to cations, so they compare only between sites with like neighbours, and to about 0.03 electron. A positive imbalance makes Vzz more positive, but uneven p orbitals, which aren't counted, often outweigh it.", "The gradient at Au is less sure than the known error says. Those of linear gold(I) were 11 to 38% too small, and those of square-planar gold(III) up to 1.9 mm/s off, most of all where the measured one is near zero.", "At Sn, Se1 and Se2, a coarser mesh of k-points may change the gradient by up to a quarter, or by 0.04 × 10²¹ V/m² where it is small."]}, "run_times": {"this_property": ["r²SCAN+rVV10 single point with electric field gradients (6 atoms, 3,072 k-points): 36 s on 16 vCPUs (Intel Xeon).", "r²SCAN+rVV10 single point with electric field gradients on a coarser k-mesh as a check (6 atoms, 1,458 k-points): 90 s on 4 vCPUs (Intel Xeon).", "r²SCAN+rVV10 single point (6 atoms, 675 k-points): 12 s on 16 vCPUs (AMD EPYC).", "Together these used 19 vCPU-minutes."]}}